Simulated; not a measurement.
{"formula": "IBr3Cl2", "space_group": "C2/c", "property": "electric field gradients and quadrupole couplings", "method": {"name": "r²SCAN+rVV10", "program": "dft", "known_error": "In our tests on 74 crystals, 83 quadrupole couplings of various elements lay typically 10% from the measured ones, and within 25% four times in five, though small ones can be far off."}, "notes": ["The gradients are for atoms at rest. Vzz is the tensor's principal value of largest size. A coupling is the size of eQVzz/h, for the isotope's tabulated quadrupole moment Q (Stone, IAEA, INDC(NDS)-0833, 2021). A site's number counts its element's sites in the structure's order.", "Spin–orbit coupling is left out, which can move the gradients at and beside I. In our tests it moved some heavy elements' by next to nothing, and Bi's in Bi₂Se₃ by over half.", "The remaining notes are on the crystal's structure and ground state.", "The gap of a halide in r²SCAN+rVV10 is typically 25 to 35% too narrow, by our tests."], "caution": "Some of these results are doubtful; see the notes after them.", "structure": {"cell": {"a": 9.242, "b": 13.978, "c": 7.029, "beta": 121.55}, "sites": [["I", "4e", 0, 0.1911, 0.25], ["Br", "4e", 0, 0.9408, 0.25], ["Br", "8f", 0.1025, 0.3136, 0.074], ["Cl", "8f", 0.2757, 0.0588, 1.0835]], "relaxed_in": "r²SCAN+rVV10", "starting_structure": "a calculated one from the Alexandria database"}, "values": {"sites": {"I": {"Vzz_1e21_V_per_m2": -115, "asymmetry": 0.22, "isotope": "127I", "quadrupole_coupling_size_MHz": 1906, "highest_NQR_line_MHz": 566}, "Br1": {"Vzz_1e21_V_per_m2": 119, "asymmetry": 0.03, "isotope": "79Br", "quadrupole_coupling_size_MHz": 887, "highest_NQR_line_MHz": 444}, "Br2": {"Vzz_1e21_V_per_m2": 105, "asymmetry": 0.06, "isotope": "79Br", "quadrupole_coupling_size_MHz": 781, "highest_NQR_line_MHz": 391}, "Cl": {"Vzz_1e21_V_per_m2": -19.8, "asymmetry": 0.92, "Vzz_axis": "at 90° to its shortest bond (to Br)", "isotope": "35Cl", "quadrupole_coupling_size_MHz": 39.1, "highest_NQR_line_MHz": 22.1}}}, "ground_state": {"method": "r²SCAN+rVV10", "program": "dft", "energy_above_hull_meV_per_atom": 59, "magnetic_order": "none"}, "notes_on_the_results": {"notes": ["By Löwdin's projections, Cl's p orbital along the axis of Vzz holds 1.98 electrons, and the two across it 1.62 each on average. These counts move charge from anions to cations, so they compare only between sites with like neighbours, and to about 0.03 electron. In our tests such counts followed large changes of a gradient, but not always those of about 10%.", "Where the asymmetry is near 1, Vzz's sign and axis say little.", "The remaining notes are on the crystal's structure and ground state.", "The crystal's relaxation moved far from the starting structure."]}, "run_times": {"this_property": ["r²SCAN+rVV10 single point with electric field gradients (12 atoms, 96 k-points): 14 s on 16 vCPUs (Intel Xeon).", "r²SCAN+rVV10 single point (12 atoms, 96 k-points): 8 s on 16 vCPUs (AMD EPYC).", "Together these used 5.9 vCPU-minutes."]}}